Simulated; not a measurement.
{"formula": "C4H10O2SSn", "space_group": "Pnma", "property": "Mössbauer parameters", "of": {"nucleus": "119Sn"}, "method": {"name": "r²SCAN+rVV10", "program": "dft", "known_error": "In our tests its isomer shifts missed 27 measured ones by 0.12 mm/s on average, and its splittings were typically a quarter off, and too large for tin(II)."}, "notes": ["The parameters are for atoms at rest. Velocities are for the γ ray of 23.87 keV. The splitting has the sign of eQVzz, for the excited level's tabulated quadrupole moment Q of −132 mb (Stone, IAEA, INDC(NDS)-0833, 2021).", "The isomer shift is against CaSnO₃ or SnO₂, from the density at the nucleus by a straight line that is fitted to the measured shifts of 27 sites. How well it ranks similar crystals hasn't been tested.", "Spin–orbit coupling is left out, which can move the gradients at and beside Sn. In our tests it moved some heavy elements' by next to nothing, and Bi's in Bi₂Se₃ by over half.", "Where the asymmetry is near 1, the signs and Vzz's axis say little.", "The remaining notes are on the crystal's structure and ground state.", "The gap in r²SCAN+rVV10 is typically 20 to 30% too narrow, by our tests."], "structure": {"cell": {"a": 9.514, "b": 7.633, "c": 10.673}, "sites": [["Sn", "4c", 0.0906, 0.25, 0.1854], ["H", "4c", 0.2214, 0.25, 0.6091], ["H", "4c", 0.1759, 0.25, 0.9286], ["H", "8d", -0.0141, 0.0836, 0.8353], ["H", "8d", 0.0486, 0.0015, 0.6886], ["H", "8d", 0.1222, 0.1342, 0.4944], ["H", "8d", 0.1312, 0.5645, 0.2944], ["C", "4c", 0.1865, 0.25, 0.5121], ["C", "4c", 0.3087, 0.25, 0.4239], ["C", "8d", 0.0406, 0.5071, 0.2476], ["O", "4c", 0.2892, 0.25, 0.3068], ["O", "4c", 0.4328, 0.25, 0.4681], ["S", "4c", 0.2707, 0.25, 0.022]], "relaxed_in": "r²SCAN+rVV10", "starting_structure": "a measured one from the Crystallography Open Database"}, "values": {"sites": {"Sn": {"isomer_shift_mm_per_s": 1.37, "quadrupole_splitting_mm_per_s": 3.65, "Vzz_1e21_V_per_m2": -39.7, "asymmetry": 0.84, "Vzz_axis": "along b"}}}, "ground_state": {"method": "r²SCAN+rVV10", "program": "dft", "energy_above_hull_meV_per_atom": 127, "magnetic_order": "none"}, "notes_on_the_results": {"notes": ["By Löwdin's projections, Sn's valence shell holds 1.08 s and 1.64 p electrons, of which the p orbital along the axis of Vzz holds 0.67 electrons, and the two across it 0.48 each on average. These counts move charge from anions to cations, so they compare only between sites with like neighbours, and to about 0.03 electron. In our tests an imbalance of under 0.2 electron followed the gradient poorly. In a few test crystals an s electron was worth about +3.6 mm/s of shift, and a p electron −0.4."]}, "run_times": {"this_property": ["r²SCAN+rVV10 single point with electric field gradients (72 atoms, 54 k-points): 21 s on 16 vCPUs (AMD EPYC).", "r²SCAN+rVV10 single point (72 atoms, 54 k-points): 35 s on 16 vCPUs (AMD EPYC).", "Together these used 15 vCPU-minutes."]}}